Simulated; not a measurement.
{"formula": "Mg8Ir2In", "space_group": "Cm", "property": "Bader charges", "method": {"name": "r²SCAN, with Bader's analysis of the density", "program": "our DFT code", "known_error": "In our tests on over 100 crystals, our DFT code's and VASP's mean charges of an element differed by 0.01 e in the median, and by about 0.3 e at most, in perchlorates, where our DFT code's match a calculation with all the electrons."}, "notes": ["Sites are numbered by element in the order of the structure's list, and are given only where an element's atoms differ by 0.05 e or more.", "A Bader charge is not an oxidation state: in a salt it's usually smaller, and in an alloy it also counts how the atoms share the space.", "Our own script averages the atoms' charges, and gives any maximum of the density on a bond between two like atoms of a non-metal or metalloid to those atoms.", "Electrons between the atoms, as in an electride, count as an atom's unless the density has a maximum there.", "The values leave out spin–orbit coupling."], "structure": {"cell": {"a": 7.773, "b": 14.199, "c": 4.683, "beta": 124.63}, "sites": [["Mg", "2a", 0, 0, 0], ["Mg", "2a", 0.2619, 0, 0.7058], ["Mg", "4b", 0.1006, 0.3808, 0.6591], ["Mg", "4b", 0.3971, 0.2007, 0.973], ["Mg", "4b", 0.443, 0.3242, 0.5164], ["Ir", "4b", 0.1912, 0.1638, 0.2755], ["In", "2a", 0.7057, 0, 0.2495]], "relaxed_in": "r²SCAN", "starting_structure": "a calculated one from the Alexandria database"}, "values": {"mean_charges_e": {"Mg": 1.46, "Ir": -4.41, "In": -2.9}, "charges_of_unlike_sites_e": {"Mg1": 1.43, "Mg2": 1.45, "Mg3": 1.44, "Mg4": 1.47, "Mg5": 1.5}, "mean_basin_volumes_Å3": {"Mg": 7.3, "Ir": 52.7, "In": 49.1}}, "ground_state": {"method": "r²SCAN", "program": "our DFT code", "energy_above_hull_meV_per_atom": 84, "magnetic_order": "none"}, "run_times": {"this_property": ["Our DFT code, r²SCAN single point with Bader charges (11 atoms, 468 k-points): 13 s on 16 vCPUs (AMD EPYC)."]}}